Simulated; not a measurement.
{"formula": "Nb3Ir", "space_group": "Pm-3n", "property": "sound speeds, the Debye temperature, and rough estimates of the thermal conductivity", "method": {"name": "Christoffel's equation for sound, starting from the crystal as relaxed in PBE", "program": "dft", "run_in": "PBE", "by_quantity": ["Debye temperature, longitudinal speed of sound, transverse speed of sound: PBE, from the elastic constants"], "in_general": "The elastic constants, from strained cells in the ground state's own method, give the speeds and the Debye temperature. Cahill's model gives the conductivity of a glass, and Slack's formula a rough one for the crystal, with no scattering calculated and the anharmonicity guessed from Poisson's ratio. In our test on 51 measured crystals, with r²SCAN's elastic constants, Slack's was typically off by a factor of 2.6, either way. The ground state's own program gives the stresses. Our own scripts fit the elastic constants to them, and apply the published formulas."}, "structure": {"cell": {"a": 5.164}, "sites": [["Nb", "6c", 0.25, 0, 0.5], ["Ir", "2a", 0, 0, 0]], "relaxed_in": "PBE", "starting_structure": "a measured one from the Crystallography Open Database"}, "values": {"longitudinal_sound_speed_of_a_polycrystal_in_km/s": 5.63, "shear_sound_speed_of_a_polycrystal_in_km/s": 3.01, "Debye_mean_of_the_sound_speeds_in_km/s": 3.33, "highest_sound_speed_in_any_direction_in_km/s": 6.12, "lowest_sound_speed_in_any_direction_in_km/s": 2.64, "acoustic_impedance_of_a_polycrystal_in_MRayl": 63.9, "Debye_temperature_from_the_elastic_constants_in_K": 384, "least_lattice_thermal_conductivity_at_300_K_by_Cahill's_model_in_W/(m_K)": 0.87, "lattice_thermal_conductivity_at_300_K_by_Slack's_formula_in_W/(m_K)": null}, "notes_on_the_results": {"notes": ["Sound, from the elastic constants by the DFT code's PBE: in a polycrystal 5.63 km/s lengthwise and 3.01 in shear, from a bulk modulus of 222 GPa, a shear modulus of 103 GPa and a density of 11.36 g/cm³. Its acoustic impedance is 63.9 MRayl.", "The three waves' speeds in km/s are 6.12, 2.64 and 2.64 along a. Over all directions they range from 2.64 to 6.12.", "Debye temperature: 384 K, from a mean speed of 3.33 km/s, which is over the single crystal's directions and weights the slowest waves most.", "Cahill's model gives 0.87 W/(m K) at 300 K for the conductivity that its lattice would have as a glass, which is roughly the least that it could have.", "In PBE it is a metal, whose electrons carry and scatter heat, so Slack's estimate is left out."]}, "run_times": {"this_calculation": ["PBE relaxation in a fixed cell for the elastic constants, 2 runs (8 atoms, 13×13×13 k-mesh, 4 steps): 33 to 39 s each on 16 vCPUs (Intel Xeon)."]}}